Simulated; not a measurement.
{"formula": "Sr2Pt4AgAs3", "space_group": "P-4m2", "property": "Bader charges", "method": {"name": "r²SCAN, with Bader's analysis of the density", "program": "our DFT code", "known_error": "In our tests on over 100 crystals, our DFT code's and VASP's mean charges of an element differed by 0.01 e in the median, and by about 0.3 e at most, in perchlorates, where our DFT code's match a calculation with all the electrons."}, "notes": ["Sites are numbered by element in the order of the structure's list, and are given only where an element's atoms differ by 0.05 e or more.", "A Bader charge is not an oxidation state: in a salt it's usually smaller, and in an alloy it also counts how the atoms share the space.", "Our own script averages the atoms' charges, and gives any maximum of the density on a bond between two like atoms of a non-metal or metalloid to those atoms.", "Electrons between the atoms, as in an electride, count as an atom's unless the density has a maximum there.", "The values leave out spin–orbit coupling."], "structure": {"cell": {"a": 4.471, "c": 10.115}, "sites": [["Sr", "2g", 0, 0.5, 0.2516], ["Pt", "1a", 0, 0, 0], ["Pt", "1b", 0.5, 0.5, 0], ["Pt", "2g", 0, 0.5, 0.6375], ["Ag", "1c", 0.5, 0.5, 0.5], ["As", "1d", 0, 0, 0.5], ["As", "2g", 0, 0.5, 0.8764]], "relaxed_in": "r²SCAN", "starting_structure": "a calculated one from the Alexandria database"}, "values": {"mean_charges_e": {"Sr": 1.45, "Pt": -0.7, "Ag": 0.02, "As": -0.05}, "charges_of_unlike_sites_e": {"Pt1": -0.58, "Pt2": -0.59, "Pt3": -0.81, "As1": -0.22, "As2": 0.04}, "mean_basin_volumes_Å3": {"Sr": 17.8, "Pt": 23.1, "Ag": 18.1, "As": 18.6}}, "ground_state": {"method": "r²SCAN", "program": "our DFT code", "energy_above_hull_meV_per_atom": 98, "magnetic_order": "none"}, "run_times": {"this_property": ["Our DFT code, r²SCAN single point with Bader charges (10 atoms, 432 k-points): 94 s on 4 vCPUs (Intel Xeon)."]}}